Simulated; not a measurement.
{"formula": "Os", "space_group": "P6_3/mmc", "property": "the elastic constants, and the bulk, shear and Young's moduli", "method": {"name": "small strains, starting from the crystal as relaxed in revTPSS", "program": "VASP 6.6.1", "run_in": "revTPSS", "as_run": ["VASP strained the relaxed crystal, in revTPSS."], "in_general": "The cell is strained slightly along each independent direction, its atoms are relaxed, and the elastic constants are read from the stresses, in the ground state's own method and magnetic order. The moduli are Hill's means for a dense polycrystal at 0 K. They say how a perfect crystal gives at first, and nothing of when it yields or breaks. Our DFT code, VASP or ABINIT gives the forces and stresses, and our own scripts fit the constants to them. Outside our DFT code they also relax the atoms, and they correct VASP's stress for its cutoff."}, "notes": ["VASP strained the relaxed crystal, in revTPSS."], "structure": {"cell": {"a": 2.727, "c": 4.31}, "sites": [["Os", "2c", "1/3", "2/3", 0.25]], "relaxed_in": "revTPSS", "starting_structure": "a measured one from the Crystallography Open Database"}, "values": {"bulk_modulus_in_GPa": 442, "shear_modulus_in_GPa": 290, "Young's_modulus_in_GPa": 714}, "notes_on_the_results": {"notes": ["Elastic constants in GPa (atoms relaxed under strains of about 2%, x along a and y in the plane of a and b): C₁₁ = 813, C₁₂ = 248, C₁₃ = 237, C₃₃ = 913, C₄₄ = 282.", "A polycrystal, by Hill's mean: bulk modulus 442 GPa, shear modulus 290 GPa, Young's modulus 714 GPa, Poisson's ratio 0.23."]}, "run_times": {"this_calculation": ["The learned potential PET-OMat, finite-difference Hessian to precondition DFT's relaxation, 4 runs (2 atoms): 1 to 11 s each on 4 vCPUs (AMD EPYC), summing to 24 s.", "VASP, revTPSS relaxation in a fixed cell for the elastic constants, 2 runs (2 atoms, 17,100 k-points, 1 step): 62 s to 2.0 min each on 16 vCPUs.", "VASP, revTPSS relaxation in a fixed cell for the elastic constants, 2 runs (2 atoms, 17,100 k-points, 2 steps): 4.3 to 9.4 min each on 32 vCPUs (AMD EPYC).", "Together these used 8.1 vCPU-hours."]}}